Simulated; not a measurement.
{"material": "amorphous SiO₂/largely crystalline HfO₂ with an oxide layer of 50% Ac and 50% Sn", "family": "dipole layers between amorphous silica and largely crystalline hafnia", "design": {"dopant": "Ac", "codopant": "Sn", "share": 50}, "added_cations_1e14_per_cm2": {"Ac": 3.63, "Sn": 3.63}, "method": "Learned potentials made this structure. NEP89 quenched the two films, and PET-MAD relaxed them, and then, with every mass set to 25 u, melted the middle of the stack at 5000 K, held it at 3200 K for 4.5 ps, cooled it to 1400 K in 9 ps and then to 100 K, and relaxed it. r²SCAN at 500 eV (PAW, Γ point, dipole correction) then relaxed it for up to 12 steps, towards 0.12 eV/Å. Atoms tagged 0 stayed where the potentials put them, and those tagged 2 moved as one body. The undoped stacks' and crystalline oxides' values were calculated beforehand in the DFT code, with the same PAW files. A threshold shift is the vacuum step of a blank, which is the same stack with a layer of HfO₂, less this stack's.", "check_against_measurements": "This method missed its check: for six elements, differences between mean shifts were 0.32 V off, where 0.25 was allowed and predicting no change gives 0.44. That supports a large change's direction, and not its size. The other quantities are unchecked. No measured shift was compared for Ac. No measured shift was compared for Sn.", "limits": "There is no silicon channel, gate metal or fixed charge, and the layer was put at the interface by hand. The potentials have no explicit long-range electrostatics. PET-MAD's energies favour large dipoles more than r²SCAN's do, so it probably exaggerates differences between layers. The slab's free faces can set its gap. The melt's height is fixed by an assumed volume for each oxide, which the added thickness mostly repeats.", "note": "This is one small glass. Its step scatters from glass to glass by 0.6 to 1.2 V, depending on the layer, so only the mean of many is a prediction. A state's shares are as the DFT code divides it among the atoms, and another division would give other shares.", "zero_of_the_shifts": "The blank only adds HfO₂ to HfO₂, which should shift nothing, yet its vacuum step lies 0.26 ± 0.05 V from that of the stack with no layer, for an unknown cause. So the zero of these shifts is unsure by about that much, and those from the blank were mostly more negative than the measured ones.", "threshold_shift_of_all_cells_V": {"mean": -0.503, "standard_error": 0.077, "cells": 111, "mean_from_the_stack_with_no_layer": -0.244}, "r2SCAN": {"vacuum_step_hafnia_less_silica_eV": -0.89, "slab_gap_eV": 3.169, "highest_filled_state_shares": {"O": 0.95, "Si": 0.0, "Hf": 0.05, "Ac": 0.0, "Sn": 0.0}, "lowest_empty_state_shares": {"O": 0.63, "Si": 0.03, "Hf": 0.02, "Ac": 0.05, "Sn": 0.28}, "threshold_shift_V": -0.964, "largest_force_left_eV_per_angstrom": 0.123, "dopants": {"Ac": {"effective_coordination_number": 6.14, "oxygen_bond_angstrom": 2.571, "share_of_its_oxygens_on_Si": 0.3, "share_of_its_oxygens_on_Hf": 0.74}, "Sn": {"effective_coordination_number": 4.98, "oxygen_bond_angstrom": 2.022, "share_of_its_oxygens_on_Si": 0.33, "share_of_its_oxygens_on_Hf": 0.44}}, "Si_O_Si_bridges": 42, "oxygens_on_one_Si": 12, "O_O_bonds": 0}, "structure_from_the_learned_potentials": {"cell_angstrom": [10.5, 10.5, 30.0], "elements": "O O O O O O O O O O Si O O Si O Si O Si Si Si O O Si O Si Si O O O O O O O O O Si Si Si Si O O O O Si Si Si Si O O O O O O Si O Si Si Si O Si Si O O O Si O O O O O O O Hf O O Hf O O O Hf Hf O Hf O Hf Hf Hf Hf O Hf O O Hf O O O Hf Hf Hf O O O O O O O O O O O O Hf Hf O Hf Hf O O O Hf O O Hf O O O O O Hf O O O O O O Hf O O Hf O O O O Hf O O Ac O Sn O Ac O O Ac O O O O Sn O Ac O Sn O O Sn", "tags": "0000001010011001100101110011100000010111111100110101001010111010101111111112112222111122112121221122222111122212112212111111212121221221221122221111111111111111111111", "positions_angstrom": [[5.554, 1.892, 6.418], [6.562, 4.452, 5.91], [10.26, 9.547, 7.856], [0.335, 1.472, 8.974], [4.855, 10.169, 7.783], [3.696, 0.195, 5.442], [0.586, 3.484, 13.132], [0.95, 10.071, 5.529], [4.799, 9.608, 17.53], [6.982, 8.707, 7.884], [5.445, 3.518, 6.712], [6.447, 4.42, 15.537], [4.618, 0.705, 11.632], [2.313, 3.588, 6.346], [0.058, 5.784, 8.121], [3.566, 7.192, 9.825], [7.708, 4.308, 17.812], [0.138, 5.9, 6.507], [1.889, 1.726, 8.578], [1.306, 8.559, 11.072], [4.656, 7.613, 8.688], [2.468, 6.179, 9.187], [7.647, 5.081, 16.424], [8.034, 3.677, 9.683], [2.177, 0.62, 5.902], [10.296, 10.442, 9.184], [6.663, 1.51, 10.165], [2.523, 2.217, 12.17], [9.906, 5.744, 12.776], [8.821, 9.131, 5.825], [3.919, 3.954, 6.254], [5.776, 3.847, 8.302], [0.394, 7.495, 6.157], [2.238, 0.575, 7.51], [6.264, 9.827, 5.642], [6.031, 0.261, 11.009], [7.304, 8.705, 6.27], [3.673, 1.938, 11.134], [0.875, 5.986, 9.541], [8.983, 4.753, 15.464], [8.846, 10.296, 9.925], [6.55, 5.659, 10.377], [0.454, 7.334, 10.388], [5.531, 3.622, 12.421], [7.601, 5.665, 6.352], [6.919, 4.729, 9.106], [8.748, 0.169, 11.513], [2.818, 8.465, 10.483], [7.612, 5.646, 7.975], [5.181, 2.86, 13.785], [9.173, 5.46, 5.906], [9.715, 9.901, 12.452], [2.057, 3.175, 7.893], [10.387, 9.056, 6.313], [0.816, 9.918, 10.347], [5.102, 0.3, 6.298], [5.806, 6.354, 11.664], [5.566, 8.991, 8.648], [4.314, 6.592, 11.109], [1.753, 2.416, 13.559], [7.743, 2.57, 10.786], [7.103, 7.134, 5.815], [6.446, 7.535, 12.502], [1.957, 2.213, 5.48], [0.721, 4.918, 12.302], [1.336, 4.87, 5.996], [5.832, 9.428, 10.159], [7.605, 6.705, 16.467], [4.629, 3.265, 11.133], [0.689, 4.782, 10.656], [3.008, 1.628, 9.725], [7.201, 10.488, 12.131], [4.471, 2.988, 18.997], [7.475, 9.224, 16.548], [8.288, 7.06, 20.887], [1.283, 7.222, 23.026], [3.731, 8.686, 14.59], [4.298, 3.286, 17.04], [8.283, 5.856, 24.502], [10.033, 4.556, 24.13], [4.785, 1.972, 23.029], [4.785, 5.853, 24.498], [9.815, 5.741, 20.337], [7.991, 1.853, 20.827], [1.18, 2.487, 19.043], [9.988, 0.534, 17.063], [6.531, 9.805, 24.128], [6.536, 4.56, 24.129], [2.085, 5.666, 12.788], [4.584, 8.35, 19.116], [6.532, 8.333, 22.736], [7.222, 9.826, 19.094], [1.282, 1.971, 23.03], [3.142, 1.432, 18.75], [1.282, 8.662, 24.551], [8.281, 0.603, 24.505], [4.4, 4.112, 15.26], [6.462, 0.588, 20.491], [10.031, 9.807, 24.129], [3.034, 3.082, 22.744], [10.033, 3.083, 22.742], [8.28, 8.662, 24.548], [4.786, 3.413, 24.555], [9.801, 9.286, 18.025], [3.354, 6.772, 18.671], [4.73, 7.011, 20.914], [1.078, 9.642, 16.019], [4.78, 0.603, 24.5], [10.033, 8.332, 22.739], [3.033, 8.334, 22.738], [1.505, 1.626, 20.82], [8.282, 7.221, 23.023], [3.14, 5.701, 20.356], [1.119, 6.737, 15.4], [4.782, 7.221, 23.024], [3.034, 4.556, 24.131], [9.899, 1.497, 18.926], [1.284, 5.852, 24.499], [4.868, 9.733, 20.559], [6.579, 5.908, 20.449], [6.37, 7.229, 18.885], [2.627, 3.971, 19.452], [8.108, 8.092, 18.104], [8.062, 4.538, 20.389], [8.284, 3.414, 24.555], [3.94, 5.996, 15.086], [10.03, 5.804, 22.543], [6.209, 1.816, 18.777], [8.283, 1.97, 23.03], [4.716, 1.784, 20.865], [1.282, 3.41, 24.558], [3.026, 0.555, 22.544], [10.297, 3.985, 19.337], [3.033, 5.806, 22.544], [10.029, 0.554, 22.545], [3.083, 0.329, 20.468], [4.783, 8.661, 24.552], [6.53, 0.555, 22.544], [8.443, 2.893, 19.109], [1.393, 0.919, 14.057], [1.28, 0.602, 24.503], [6.535, 5.805, 22.541], [6.536, 3.084, 22.741], [3.032, 9.808, 24.129], [2.707, 3.004, 14.742], [1.137, 1.7, 17.124], [6.148, 8.27, 14.732], [1.376, 8.493, 12.761], [0.126, 9.743, 14.178], [5.541, 5.177, 12.783], [1.23, 7.814, 17.787], [7.087, 3.208, 12.145], [1.258, 6.486, 20.642], [3.115, 0.631, 16.049], [8.166, 1.622, 17.112], [8.994, 1.8, 11.476], [5.835, 0.816, 15.533], [2.598, 9.239, 19.354], [2.608, 7.136, 14.047], [9.261, 8.224, 14.61], [7.663, 2.21, 14.675], [5.065, 4.601, 20.028], [6.53, 0.308, 17.343], [9.641, 6.736, 18.576], [9.379, 0.584, 15.08], [9.811, 6.366, 14.623]]}, "structure_after_r2SCAN": {"cell_angstrom": [10.5, 10.5, 30.0], "elements": "O O O O O O O O O O Si O O Si O Si O Si Si Si O O Si O Si Si O O O O O O O O O Si Si Si Si O O O O Si Si Si Si O O O O O O Si O Si Si Si O Si Si O O O Si O O O O O O O Hf O O Hf O O O Hf Hf O Hf O Hf Hf Hf Hf O Hf O O Hf O O O Hf Hf Hf O O O O O O O O O O O O Hf Hf O Hf Hf O O O Hf O O Hf O O O O O Hf O O O O O O Hf O O Hf O O O O Hf O O Ac O Sn O Ac O O Ac O O O O Sn O Ac O Sn O O Sn", "tags": "0000001010011001100101110011100000010111111100110101001010111010101111111112112222111122112121221122222111122212112212111111212121221221221122221111111111111111111111", "positions_angstrom": [[5.554, 1.892, 6.418], [6.562, 4.452, 5.91], [10.26, 9.547, 7.856], [0.335, 1.472, 8.974], [4.855, 10.169, 7.783], [3.696, 0.195, 5.442], [0.436, 3.32, 12.954], [0.95, 10.071, 5.529], [4.136, 9.361, 17.595], [6.982, 8.707, 7.884], [5.445, 3.518, 6.712], [6.016, 4.233, 15.581], [4.58, 0.712, 11.655], [2.313, 3.588, 6.346], [0.058, 5.784, 8.121], [3.527, 7.172, 9.789], [7.69, 3.784, 17.489], [0.138, 5.9, 6.507], [1.889, 1.726, 8.578], [1.226, 8.484, 11.074], [4.656, 7.613, 8.688], [2.444, 6.182, 9.103], [7.362, 4.789, 16.312], [7.992, 3.676, 9.742], [2.177, 0.62, 5.902], [10.296, 10.442, 9.184], [6.577, 1.514, 10.122], [2.361, 1.877, 12.207], [9.73, 5.553, 12.528], [8.821, 9.131, 5.825], [3.919, 3.954, 6.254], [5.776, 3.847, 8.302], [0.394, 7.495, 6.157], [2.238, 0.575, 7.51], [6.264, 9.827, 5.642], [5.965, 0.273, 10.992], [7.304, 8.705, 6.27], [3.552, 1.885, 11.185], [0.878, 5.94, 9.512], [8.539, 4.636, 15.141], [8.814, 10.348, 9.865], [6.536, 5.666, 10.35], [0.412, 7.254, 10.366], [5.33, 3.655, 12.435], [7.601, 5.665, 6.352], [6.919, 4.729, 9.106], [8.659, 0.166, 11.46], [2.766, 8.393, 10.532], [7.612, 5.646, 7.975], [4.857, 2.864, 13.738], [9.173, 5.46, 5.906], [9.609, 9.78, 12.31], [2.057, 3.175, 7.893], [10.387, 9.056, 6.313], [0.791, 9.855, 10.327], [5.102, 0.3, 6.298], [5.736, 6.35, 11.589], [5.566, 8.991, 8.648], [4.235, 6.445, 11.022], [1.466, 2.185, 13.501], [7.625, 2.564, 10.822], [7.103, 7.134, 5.815], [6.297, 7.574, 12.403], [1.957, 2.213, 5.48], [0.596, 4.75, 12.16], [1.336, 4.87, 5.996], [5.789, 9.434, 10.155], [7.21, 6.376, 16.564], [4.366, 3.304, 11.19], [0.694, 4.663, 10.523], [2.987, 1.596, 9.728], [7.128, 10.514, 12.106], [3.8, 2.683, 19.042], [6.714, 8.844, 16.512], [7.551, 6.689, 20.906], [0.544, 6.844, 23.014], [3.372, 8.452, 14.63], [3.771, 3.155, 17.14], [7.544, 5.478, 24.49], [9.294, 4.179, 24.118], [4.046, 1.595, 23.017], [4.046, 5.475, 24.486], [9.09, 5.376, 20.326], [7.31, 1.504, 20.835], [0.518, 2.164, 19.055], [9.416, 0.216, 17.024], [5.792, 9.428, 24.116], [5.797, 4.182, 24.117], [1.918, 5.518, 12.709], [3.895, 8.033, 19.11], [5.792, 7.955, 22.724], [6.556, 9.503, 19.097], [0.543, 1.593, 23.018], [2.486, 1.127, 18.75], [0.543, 8.284, 24.539], [7.542, 0.226, 24.493], [3.988, 3.867, 15.333], [5.771, 0.266, 20.475], [9.292, 9.429, 24.117], [2.295, 2.704, 22.732], [9.294, 2.705, 22.73], [7.541, 8.284, 24.536], [4.047, 3.035, 24.543], [9.126, 8.951, 17.923], [2.663, 6.447, 18.655], [3.99, 6.706, 20.902], [0.529, 9.384, 16.013], [4.04, 0.226, 24.489], [9.294, 7.955, 22.727], [2.294, 7.956, 22.727], [0.812, 1.263, 20.816], [7.543, 6.843, 23.011], [2.413, 5.383, 20.337], [0.733, 6.477, 15.278], [4.043, 6.843, 23.012], [2.295, 4.179, 24.119], [9.276, 1.109, 18.919], [0.545, 5.474, 24.487], [4.181, 9.404, 20.549], [5.836, 5.606, 20.436], [5.667, 6.9, 18.85], [1.931, 3.658, 19.425], [7.455, 7.785, 18.121], [7.238, 4.233, 20.1], [7.545, 3.036, 24.543], [3.63, 5.763, 15.021], [9.291, 5.426, 22.531], [5.577, 1.535, 18.776], [7.544, 1.592, 23.018], [4.018, 1.438, 20.866], [0.543, 3.033, 24.546], [2.286, 0.177, 22.532], [9.619, 3.579, 19.516], [2.294, 5.428, 22.532], [9.29, 0.177, 22.533], [2.394, -0.007, 20.45], [4.044, 8.283, 24.54], [5.791, 0.177, 22.532], [7.798, 2.47, 19.043], [0.942, 0.754, 14.035], [0.541, 0.224, 24.491], [5.796, 5.427, 22.529], [5.797, 2.706, 22.729], [2.292, 9.43, 24.117], [2.363, 2.753, 14.737], [0.498, 1.468, 17.112], [5.675, 7.536, 14.733], [1.174, 8.35, 12.744], [-0.297, 9.557, 14.149], [5.513, 5.213, 12.772], [0.55, 7.458, 17.785], [6.857, 3.126, 12.157], [0.528, 6.15, 20.646], [2.58, 0.387, 16.085], [7.55, 1.147, 17.125], [8.883, 1.796, 11.495], [5.144, 0.815, 15.663], [1.912, 8.914, 19.327], [2.267, 6.954, 14.033], [8.868, 7.985, 14.43], [7.1, 1.894, 14.693], [4.315, 4.284, 20.107], [5.864, -0.033, 17.317], [8.979, 6.425, 18.639], [8.872, 0.305, 15.025], [9.493, 6.166, 14.35]]}, "run_times": ["melt and quench of 2 cells with the learned potential PET-MAD, 64 runs (166 atoms): 2,729 to 7,114 s each on 4 vCPUs (AMD EPYC, Intel Xeon).", "r²SCAN relaxation, 127 runs (166 atoms): 375 to 3,554 s each on 16 vCPUs (AMD EPYC, Intel Xeon).", "HSE06 single point, 3 runs (166 atoms): 745 to 1,917 s each on 16 vCPUs (AMD EPYC, Intel Xeon)."]}